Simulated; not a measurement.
{"formula": "Ca2NCl", "space_group": "R-3m", "property": "Bader charges", "method": {"name": "r²SCAN, with Bader's analysis of the density", "program": "our DFT code", "known_error": "In our tests on over 100 crystals, our DFT code's and VASP's mean charges of an element differed by 0.01 e in the median, and by about 0.3 e at most, in perchlorates, where our DFT code's match a calculation with all the electrons."}, "notes": ["A Bader charge is not an oxidation state: in a salt it's usually smaller, and in an alloy it also counts how the atoms share the space.", "Our own script averages the atoms' charges, and gives any maximum of the density on a bond between two like atoms of a non-metal or metalloid to those atoms.", "The remaining notes are on the crystal's structure and ground state.", "The gap in r²SCAN is typically 20 to 30% too narrow, by our tests."], "values": {"mean_charges_e": {"Ca": 1.45, "N": -2.03, "Cl": -0.87}, "mean_basin_volumes_Å3": {"Ca": 13.1, "N": 21.0, "Cl": 28.6}}, "structure": {"cell": {"a": 3.647, "c": 19.728}, "sites": [["Ca", "6c", 0, 0, 0.2713], ["N", "3a", 0, 0, 0], ["Cl", "3b", 0, 0, 0.5]], "relaxed_in": "r²SCAN", "starting_structure": "a calculated one from the Materials Project"}, "ground_state": {"method": "r²SCAN", "program": "our DFT code", "energy_above_hull_meV_per_atom": 0, "magnetic_order": "none"}, "notes_on_the_results": {"notes": ["The remaining notes are on the crystal's structure and ground state.", "An estimate puts this formula's other structure higher. It rests on a stored DFT result in ABINIT's r²SCAN, shifted by a fit to the scale of our DFT code's r²SCAN. Only the shift depends on a structure that a learned potential relaxed."]}, "run_times": {"this_property": ["Our DFT code, r²SCAN single point with Bader charges (4 atoms, 500 k-points): 5 s on 4 vCPUs (AMD EPYC)."]}}